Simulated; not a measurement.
{"formula": "BaLaCrTiO6", "space_group": "Pmma", "property": "magnetic ordering temperature, exchange couplings and magnons", "method": {"name": "r²SCAN linear response, with a classical Monte Carlo", "program": "The DFT code and UppASD 6.0.2", "known_error": "On insulators it came within a fifth of the measured ordering temperature for 10 of 16 in our first test, but within a quarter for only 3 of 11 in a second, where it gave 0.5 to 5 times the measured one."}, "notes": ["The spins are turned slightly, with all the electrons free to relax, and the energy is mapped on E = −Σ J e·e over pairs of unit vectors, so a positive J favours parallel spins.", "The response is on a k-mesh of 30 points, with 812 empty bands and a smearing of 0.05 eV.", "The response leaves out the U with which the crystal was relaxed.", "The Curie–Weiss temperature is much rougher than an ordering temperature, and can have the wrong sign where couplings compete.", "A coupling's neighbours are the number of such pairs that an atom of its first site has, on average.", "With the same couplings, quantum spins S would have mean-field and Curie–Weiss temperatures (S + 1)/S times as large as these classical ones.", "For Cr, Mn, Fe and Ni, r²SCAN's couplings are about 1.1 to 1.7 times too strong (judging by Alaei et al., arXiv:2504.15764). Classical spins order too low, which partly hides that in the temperature.", "An element's sites are numbered as they come in the structure.", "The remaining notes are on the crystal's structure and ground state.", "In our tests on oxides, the gap in r²SCAN with a U missed measured ones by 0.5 eV on average, and was about as often too wide as too narrow.", "r²SCAN+U can choose the wrong magnetic order, or give one to a crystal that really has none."], "caution": "Some of these results are doubtful; see the notes after them.", "structure": {"cell": {"a": 5.591, "b": 3.937, "c": 22.189}, "sites": [["Ba", "2e", 0.25, 0, 0.064], ["Ba", "2e", 0.25, 0, 0.8072], ["La", "2e", 0.25, 0, 0.3188], ["La", "2e", 0.25, 0, 0.5617], ["Cr", "2f", 0.25, 0.5, 0.4392], ["Cr", "2f", 0.25, 0.5, 0.6831], ["Ti", "2f", 0.25, 0.5, 0.1929], ["Ti", "2f", 0.25, 0.5, 0.9357], ["O", "2b", 0, 0.5, 0], ["O", "2d", 0, 0.5, 0.5], ["O", "2e", 0.25, 0, 0.1953], ["O", "2e", 0.25, 0, 0.4382], ["O", "2e", 0.25, 0, 0.6783], ["O", "2e", 0.25, 0, 0.9357], ["O", "4j", 0.0001, 0.5, 0.3778], ["O", "4j", 0.0006, 0.5, 0.8717], ["O", "4j", 0.0134, 0.5, 0.2566]], "relaxed_in": "r²SCAN+U (U = 1 eV on Cr and 1.4 eV on Ti)", "starting_structure": "a calculated one from the Materials Project"}, "values": {"neel_temperature_K": 221, "mean_field_temperature_K": 430, "curie_weiss_temperature_K": -469, "model_keeps_the_order": true, "magnon_bandwidth_meV": 86, "fastest_magnon_speed_km_per_s": 27, "mean_spins_with_what_they_induce_μB": {"Cr1": 2.91, "Cr2": 2.92}, "chief_couplings": [{"pair": "Cr1–Cr1", "distance_Å": 3.89, "neighbours": 2, "spins": "opposed", "J_meV": -24.8}, {"pair": "Cr1–Cr1", "distance_Å": 3.94, "neighbours": 2, "spins": "opposed", "J_meV": -19.5}, {"pair": "Cr1–Cr2", "distance_Å": 3.9, "neighbours": 2, "spins": "opposed", "J_meV": -22.6}, {"pair": "Cr1–Cr2", "distance_Å": 5.54, "neighbours": 4, "spins": "parallel", "J_meV": -0.6}, {"pair": "Cr2–Cr2", "distance_Å": 3.94, "neighbours": 2, "spins": "opposed", "J_meV": -24.0}, {"pair": "Cr2–Cr2", "distance_Å": 5.59, "neighbours": 2, "spins": "parallel", "J_meV": -2.3}]}, "ground_state": {"method": "r²SCAN+U", "program": "dft", "energy_above_hull_meV_per_atom": 22, "magnetic_order": "antiferromagnetic"}, "notes_on_the_results": {"notes": ["In this calculation it is an insulator.", "All of one atom's couplings add up to: Cr1 +127, Cr2 +86.1 meV. In such a sum each counts as positive where it favours this order. The model fades them out between 7 and 14 Å, and each sum is of the faded ones, though the chief couplings are given whole. In the model, parallel spins lie 114 meV per spin above this order, with the structure held.", "In the model this order is stable against every small turn, so no spiral, canting or other order lies lower.", "In one direction its order has next to no stiffness, since its layers or chains are hardly coupled or since couplings cancel, and a lone layer or chain of such spins never quite orders. So the Monte Carlo's figure is only an estimate: the temperature at which the order spreads across the finite sample that was simulated, or across one of its layers. Whether and where the real crystal orders would depend on its anisotropy and on quantum fluctuations, which are left out.", "The magnons are from linear spin-wave theory without anisotropy. The long waves' speed in the slowest direction couldn't be settled."]}, "run_times": {"this_property": ["r²SCAN single point (80 atoms, 25 k-points, spin-polarised, light settings): 38 s on 16 vCPUs (Intel Xeon).", "r²SCAN single point with exchange couplings (80 atoms, 30 k-points, spin-polarised): 42 min on 32 vCPUs (Intel Xeon).", "UppASD, classical Heisenberg Monte Carlo temperature scan with the model's ground state and spin waves (8 spins and 388 couplings per cell, supercells of some thousands of spins): 68 s on 16 vCPUs (AMD EPYC).", "Together these used 23 vCPU-hours."]}}